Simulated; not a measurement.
{"formula": "PbS3", "space_group": "P2_1/m", "property": "Seebeck coefficient against doping and temperature", "of": {"carriers": "holes"}, "method": {"name": "Boltzmann equation at a constant relaxation time, on HSE06's bands with spin–orbit coupling, as our own script fitted them to its levels and r²SCAN's", "program": "The DFT code and BoltzTraP2 26.3.1", "known_error": "In our tests on 16 doped crystals with gaps under 1 eV in r²SCAN, it missed 66 measured coefficients by 20 μV/K in the median, and nine in ten by under 70. Our checks add no k-points between the lines that a note describes, so a value can occasionally be off by several times what they show, above all where many bands cross near an edge, as in a supercell."}, "notes": ["Each mass is that of one parabolic band with as many holes and the same conductivity or Seebeck coefficient. Those are of the holes alone, and count the undoped crystal's own among them.", "The values without an axis are for grains of all orientations side by side. In so low a symmetry the axes are the conductivity's principal ones, which are found anew at each doping and temperature.", "While one sign of carrier conducts, the coefficient depends on how the relaxation time changes with energy, and not on its length. The second set of values has scattering in proportion to the density of states, which in doped crystals missed measurements by more, nearly always falling short, and sometimes had the wrong sign.", "Doping only moves the Fermi level in the static crystal's bands, which is crude at 10²¹ per cm³. Phonon drag and polarons are left out, and whether the crystal can be so doped or so heated isn't calculated.", "The remaining notes are on the crystal's structure and ground state.", "Without spin–orbit coupling, the gap in r²SCAN+rVV10 of a compound of Pb, Bi or Po can be far wider than the real one, as it is in PbTe and Bi₂Te₃."], "values": {"net_doping_per_cm3": [1e+18, 1e+19, 1e+20, 1e+21], "seebeck_coefficient_microvolt_per_K": {"300 K": [386, 198, 61, 34], "600 K": [470, 285, 119, 57], "900 K": [152, 333, 173, 80]}, "seebeck_coefficient_with_scattering_by_density_of_states_microvolt_per_K": {"300 K": [337, 152, 27, 9], "600 K": [414, 228, 61, -2], "900 K": [176, 266, 96, -3]}, "seebeck_coefficient_by_axis_microvolt_per_K": {"best conducting": {"300 K": [384, 195, 57, 22], "600 K": [466, 279, 110, 38], "900 K": [203, 324, 157, 53]}, "second": {"300 K": [389, 201, 66, 42], "600 K": [472, 293, 130, 69], "900 K": [47, 339, 189, 90]}, "third": {"300 K": [401, 212, 76, 47], "600 K": [494, 311, 146, 82], "900 K": [245, 377, 216, 127]}}, "conductivity_over_relaxation_time_1e18_per_ohm_m_s": {"300 K": [0.087, 0.85, 6.9, 36], "600 K": [0.076, 0.74, 6.3, 35], "900 K": [0.17, 0.65, 5.6, 33]}, "conductivity_over_relaxation_time_by_axis_1e18_per_ohm_m_s": {"best conducting": {"300 K": [0.17, 1.7, 13, 49], "600 K": [0.15, 1.4, 12, 47], "900 K": [0.28, 1.2, 9.8, 44]}, "second": {"300 K": [0.072, 0.71, 6.1, 43], "600 K": [0.066, 0.64, 5.7, 41], "900 K": [0.18, 0.59, 5.3, 39]}, "third": {"300 K": [0.017, 0.17, 1.7, 16], "600 K": [0.017, 0.17, 1.7, 16], "900 K": [0.041, 0.17, 1.7, 16]}}, "undoped_seebeck_coefficient_microvolt_per_K": {"300 K": -120, "600 K": -53, "900 K": -28}, "undoped_seebeck_coefficient_with_scattering_by_density_of_states_microvolt_per_K": {"300 K": -87, "600 K": 18, "900 K": 37}, "undoped_seebeck_coefficient_by_axis_microvolt_per_K": {"best conducting": {"300 K": 64, "600 K": 48, "900 K": 40}, "second": {"300 K": -345, "600 K": -202, "900 K": -144}, "third": {"300 K": -408, "600 K": -70, "900 K": 79}}, "undoped_conductivity_over_relaxation_time_1e18_per_ohm_m_s": {"300 K": 1.4e-05, "600 K": 0.013, "900 K": 0.16}, "undoped_conductivity_over_relaxation_time_by_axis_1e18_per_ohm_m_s": {"best conducting": {"300 K": 2.4e-05, "600 K": 0.021, "900 K": 0.25}, "second": {"300 K": 1.5e-05, "600 K": 0.014, "900 K": 0.18}, "third": {"300 K": 3.9e-06, "600 K": 0.0031, "900 K": 0.037}}, "undoped_carriers_of_each_sign_per_cm3": {"300 K": 74000000000000.0, "600 K": 7.9e+16, "900 K": 1.2e+18}, "fermi_level_below_the_valence_band_top_eV": {"300 K": [-0.05, 0.02, 0.15, 0.47], "600 K": [-0.16, -0.04, 0.13, 0.45], "900 K": [-0.26, -0.12, 0.1, 0.43]}, "conductivity_mass_in_electron_masses": {"300 K": [0.32, 0.33, 0.41, 0.78], "600 K": [0.37, 0.38, 0.45, 0.81], "900 K": [0.44, 0.44, 0.5, 0.85]}, "seebeck_mass_in_electron_masses": {"300 K": [0.43, 0.44, 0.45, 1.1], "600 K": [0.45, 0.45, 0.48, 0.96], "900 K": [0.5, 0.5, 0.54, 0.92]}, "highest_power_factor_over_relaxation_time_1e10_W_per_m_K2_s": {"300 K": 4.2, "600 K": 12, "900 K": 21}, "doping_at_that_power_factor_per_cm3": {"300 K": 9e+20, "600 K": 8e+20, "900 K": 8e+20}, "seebeck_coefficient_at_that_power_factor_microvolt_per_K": {"300 K": 36, "600 K": 62, "900 K": 87}, "with_a_coefficient_of_at_least_100_microvolt_per_K": {"highest_power_factor_over_relaxation_time_1e10_W_per_m_K2_s": {"300 K": 3.6, "600 K": 9.1, "900 K": 20}, "doping_at_that_power_factor_per_cm3": {"300 K": 2e+19, "600 K": 7e+19, "900 K": 5e+20}, "seebeck_coefficient_at_that_power_factor_microvolt_per_K": {"300 K": 145, "600 K": 142, "900 K": 100}}, "gap_of_these_bands_eV": 0.6}, "structure": {"cell": {"a": 5.619, "b": 4.015, "c": 9.341, "beta": 105.21}, "sites": [["Pb", "2e", 0.1986, 0.25, 0.3607], ["S", "2e", 0.3483, 0.25, 0.861], ["S", "2e", 0.6947, 0.25, 0.9429], ["S", "2e", 0.7241, 0.25, 0.4414]], "relaxed_in": "r²SCAN+rVV10", "starting_structure": "a calculated one from the Alexandria database"}, "ground_state": {"method": "r²SCAN+rVV10", "program": "dft", "energy_above_hull_meV_per_atom": 84, "magnetic_order": "none"}, "notes_on_the_results": {"notes": ["The bands are r²SCAN's, corrected by a fit to HSE06's own levels at 58 k-points. Near the edges the fit misses a point that is left out of it by about 2 meV, on average.", "The bands have a gap of 0.60 eV, against a gap of 0.38 eV in r²SCAN with spin–orbit coupling.", "Within 0.3 eV of their top, the valence bands have maxima at Γ (one valley).", "The sums count the calculated bands' states within 1.2 eV of the band edges, with BoltzTraP2's limit on the Fermi function's argument (fd._FD_XMAX) set to 60. For the second set, our script finds the mean squared velocity at each energy in bins of 0.005 meV, on up to eight randomly shifted k-meshes.", "BoltzTraP2 interpolated the bands from 1,391 k-points that symmetry leaves distinct, and misses further points near the edges by about 1 meV. The crystal's lattice planes lie up to 9.0 Å apart, so each k-point near a band edge was put on a line of 12 across the zone, at right angles to those planes. As a check, the sums were repeated with lines of half as many, and with a Fourier series that is smoother from one line to the next, each time with other random shifts. That changes the given tables of Seebeck coefficients and conductivities by 3% or less, with a coefficient's size taken as at least 86 μV/K and at most 500.", "The undoped crystal's own electrons and holes change the coefficient by 10 μV/K or more up to 10¹⁸ per cm³ at 600 K and up to 10¹⁹ at 900 K, and the second set's often at heavier doping and lower temperature too. Those values hang on the gap, and on giving electrons and holes the same relaxation time.", "The undoped values hang on the gap, and the coefficient above all on the assumption that electrons and holes have the same relaxation time. At 600 and 900 K the two sets disagree even in its sign, so the bands alone don't settle it. At 300 and 600 K they hold only for a perfect crystal, since a real one's defects can outnumber so few carriers.", "The highest power factor is sought among the dopings of 10¹⁷ to 10²¹ per cm³ that give the coefficient the carriers' own sign, and leave the Fermi level within 0.5 eV of the gap. At 300, 600 and 900 K its coefficient is under 100 μV/K in size, so the carriers' own conduction of heat would leave a poor thermoelectric."]}, "run_times": {"this_property": ["r²SCAN single point, 2 runs (8 atoms): 5 s (48 k-points) and 7 s (180 k-points) on 4 vCPUs (AMD EPYC).", "r²SCAN single point with band energies (8 atoms, 120 k-points, bands at 200 k-points): 7 s on 16 vCPUs (AMD EPYC).", "r²SCAN single point with band energies, 2 runs (8 atoms, 120 k-points): 8 s (bands at 27 k-points) and 8 s (bands at 22 k-points) on 4 vCPUs (AMD EPYC).", "r²SCAN+SOC single point with band energies, 5 runs (8 atoms, 105 k-points): from 5 s (bands at 15 k-points) to 25 s (bands at 139 k-points) on 16 vCPUs, summing to 65 s.", "Gaussian-process model of a hybrid's correction to the bands, 3 runs: 1 to 2 s each on 4 vCPUs (AMD EPYC), summing to 4 s.", "HSE06+SOC single point with band energies, 2 runs (8 atoms, 32 k-points, light settings): 63 s (bands at 19 k-points) and 2.0 min (bands at 24 k-points) on 16 vCPUs.", "r²SCAN+SOC single point with band energies, 5 runs (8 atoms, 105 k-points, bands at 207 k-points): 35 to 53 s each on 16 vCPUs (Intel Xeon), summing to 4.0 min.", "BoltzTraP2, band interpolation and Boltzmann transport, 3 runs (8 atoms, 4 bands): from 28 s to 70 s (both of those: 1,391 irreducible k-points) on 4 vCPUs (AMD EPYC), summing to 2.3 min.", "BoltzTraP2, band interpolation and search for valleys (8 atoms, 4 bands, 362 irreducible k-points): 15 s on 4 vCPUs (AMD EPYC).", "Together these used 2.4 vCPU-hours."]}}